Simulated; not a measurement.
{"formula": "C10H16MoN6", "space_group": "P-1", "property": "band gap", "method": {"name": "HSE06, without phonons or spin–orbit coupling, but for the values that name the coupling", "program": "dft", "known_error": ""}, "notes": ["Coordinates of k are in the reciprocal axes of the conventional cell."], "values": {"band_gap_eV": 2.13, "gap_type": "direct", "valence_top_at": "zone-boundary point k = (−0.5, 0.5, 0.5)", "conduction_bottom_at": "zone-boundary point k = (−0.5, 0.5, 0.5)", "least_direct_gap_eV": 2.13, "band_gap_with_spin_orbit_eV": 2.13}, "structure": {"cell": {"a": 7.182, "b": 8.2, "c": 10.488, "alpha": 106.12, "beta": 104.76, "gamma": 99.05}, "sites": [["Mo", "2i", 0.1252, 0.004, 0.465], ["C", "2i", 0.0262, 0.2319, 0.8814], ["C", "2i", 0.0227, 0.5967, 0.7443], ["C", "2i", 0.1147, 0.2779, 0.2721], ["C", "2i", 0.1148, 0.7705, 0.6276], ["C", "2i", 0.2326, 0.2286, 0.7556], ["C", "2i", 0.2408, 0.2626, 0.9776], ["C", "2i", 0.3343, 0.6072, 0.6592], ["C", "2i", 0.4001, 0.7425, 0.5916], ["C", "2i", 0.4554, 0.7347, 0.1088], ["C", "2i", 0.4639, 0.7563, 0.2616], ["N", "2i", 0.0415, 0.1817, 0.7396], ["N", "2i", 0.0615, 0.2019, 0.3731], ["N", "2i", 0.1951, 0.6877, 0.7197], ["N", "2i", 0.2224, 0.8078, 0.5498], ["N", "2i", 0.323, 0.1899, 0.6604], ["N", "2i", 0.3571, 0.3122, 0.893], ["H", "2i", 0.0435, 0.5342, 0.3347], ["H", "2i", 0.0261, 0.6475, 0.0946], ["H", "2i", 0.0602, 0.5838, 0.848], ["H", "2i", 0.0789, 0.8697, 0.1059], ["H", "2i", 0.0867, 0.1748, 0.1716], ["H", "2i", 0.2712, 0.3469, 0.3095], ["H", "2i", 0.2677, 0.1409, 0.9959], ["H", "2i", 0.2751, 0.3648, 0.0784], ["H", "2i", 0.2593, 0.4776, 0.5801], ["H", "2i", 0.3287, 0.634, 0.031], ["H", "2i", 0.3865, 0.8533, 0.3028], ["H", "2i", 0.3928, 0.632, 0.2695], ["H", "2i", 0.4499, 0.6852, 0.5029], ["H", "2i", 0.4558, 0.5936, 0.7392], ["H", "2i", 0.4552, 0.8599, 0.0887], ["H", "2i", 0.4759, 0.1501, 0.3311]], "relaxed_in": "r²SCAN+rVV10", "starting_structure": "a measured one from the Crystallography Open Database"}, "ground_state": {"method": "r²SCAN+rVV10", "program": "dft", "energy_above_hull_meV_per_atom": 215, "band_gap_eV": 1.5, "magnetic_order": "none"}, "notes_on_the_results": {"notes": ["Spin–orbit coupling doesn't change the gap in r²SCAN on this structure, and so is taken not to change HSE06's."]}, "run_times": {"this_property": ["HSE06 single point with band energies (66 atoms, 20 k-points, bands at 6 k-points): 56 s on 32 vCPUs (Intel Xeon).", "r²SCAN single point, 2 runs (66 atoms): 12 s (20 k-points) and 15 s (80 k-points) on 16 vCPUs.", "r²SCAN single point with band energies, 3 runs (66 atoms, 20 k-points): from 12 s (bands at 32 k-points) to 37 s (bands at 85 k-points) on 16 vCPUs, summing to 64 s.", "r²SCAN+SOC single point with band energies (66 atoms, 20 k-points, with a search for the band edges over many further k-points): 23 s on 16 vCPUs (AMD EPYC).", "Together these used 60 vCPU-minutes.", "Of these, the runs added for a study of the band edges with spin–orbit coupling (methods run: r²SCAN, r²SCAN+SOC) used 30 vCPU-minutes.", "A calculation may also rest on runs that weren't added for it."]}}